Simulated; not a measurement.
{"formula": "Ca2Fe2O5", "space_group": "Pnma", "property": "the elastic constants, and the bulk, shear and Young's moduli", "method": {"name": "small strains, starting from the crystal as relaxed in r²SCAN", "program": "VASP 6.6.1", "run_in": "r²SCAN", "as_run": ["VASP strained the relaxed crystal, in r²SCAN."], "in_general": "The cell is strained slightly along each independent direction, its atoms are relaxed, and the elastic constants are read from the stresses, in the ground state's own method and magnetic order. The moduli are Hill's means for a dense polycrystal at 0 K. They say how a perfect crystal gives at first, and nothing of when it yields or breaks. Our DFT code, VASP or ABINIT gives the forces and stresses, and our own scripts fit the constants to them. Outside our DFT code they also relax the atoms, and they correct VASP's stress for its cutoff."}, "notes": ["VASP strained the relaxed crystal, in r²SCAN."], "values": {"bulk_modulus_in_GPa": 138, "shear_modulus_in_GPa": 59, "Young's_modulus_in_GPa": 155}, "structure": {"cell": {"a": 5.423, "b": 14.668, "c": 5.572}, "sites": [["Ca", "8d", 0.0257, 0.1084, 0.4787], ["Fe", "4a", 0, 0, 0], ["Fe", "4c", 0.0538, 0.25, 0.9359], ["O", "4c", 0.3989, 0.25, 0.8714], ["O", "8d", 0.0273, 0.6405, 0.9248], ["O", "8d", 0.2311, 0.5174, 0.2687]], "relaxed_in": "r²SCAN", "starting_structure": "a measured one from the Crystallography Open Database"}, "notes_on_the_results": {"notes": ["Elastic constants in GPa (atoms relaxed under strains of about 1%, x along a and y in the plane of a and b): C₁₁ = 213, C₁₂ = 95.4, C₁₃ = 96.8, C₂₂ = 205, C₂₃ = 108, C₃₃ = 225, C₄₄ = 68.0, C₅₅ = 50.3, C₆₆ = 64.3.", "A polycrystal, by Hill's mean: bulk modulus 138 GPa, shear modulus 59.0 GPa, Young's modulus 155 GPa, Poisson's ratio 0.31."]}, "run_times": {"this_calculation": ["The learned potential PET-OMat, finite-difference Hessian to precondition DFT's relaxation, 7 runs (36 atoms): 14 to 18 s each on 4 vCPUs (AMD EPYC), summing to 2.0 min.", "VASP, r²SCAN relaxation in a fixed cell for the elastic constants, 7 runs (36 atoms, 50 k-points, spin-polarised): from 48 min (3 steps) to 2.1 h (4 steps) on 32 vCPUs, summing to 8.5 h.", "Together these used 273 vCPU-hours."]}}